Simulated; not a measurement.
{"formula": "WAl2", "space_group": "P6_422", "property": "optical response and colour of a metal", "method": {"name": "r²SCAN", "program": "dft", "known_error": "In our tests on 21 metals, its reflectance near 633 nm missed the measured one by 4 percentage points in the median, but by 19 to 28 in copper, TiN and AuAl₂, and in an earlier test by 38 in VN."}, "notes": ["The spectrum is that of independent particles, without local fields or spin–orbit coupling. The free electrons' damping isn't calculated, but taken as 0.1 eV. The transitions between bands are smeared by 0.1 eV, and their lifetimes, which would smooth peaks and dips, are left out.", "A reflectance is a flat surface's at normal incidence, and the colour is that of its mirror reflection in daylight. They and ε are means over polarisations. The film is free-standing and has that mean ε, and the sunlight is AM1.5G. The sphere is far smaller than the wavelength, and a value for a range is a mean over photon energy. The dip is the lowest clear local minimum from 390 to 750 nm, and its place is only rough.", "The lowest plasmon is taken as the first energy at which ε₁ rises through zero with an ε₂ under 2, or under 5 if that zero is sharp. The strongest peak of energy loss can lie far higher. Over 8 eV ε₁ often grazes zero, so the plasmon can be many eV wide, and another zero could have counted. Its energy hasn't been tested against measurement.", "The remaining notes are on the crystal's structure and ground state.", "A real form can lie above another if it is made at high pressure or temperature. DFT can also misrank two forms, as r²SCAN puts rutile above anatase, and hcp Co above bcc."], "structure": {"cell": {"a": 4.834, "c": 6.757}, "sites": [["W", "3c", 0.5, 0, 0], ["Al", "6i", 0.1685, 0.337, 0]], "relaxed_in": "r²SCAN", "starting_structure": "a calculated one from the Materials Project"}, "values": {"unscreened_plasma_energy_of_free_electrons_eV": 2.75, "least_unscreened_plasma_energy_over_polarisations_eV": 2.7, "polarisation_of_plasmon_and_onset": "none, as they are those of the mean ε", "lowest_plasmon_eV": 19.99, "interband_onset_eV": null, "reflectance_percent": {"450 nm": 32, "550 nm": 44, "633 nm": 49, "650 nm": 50}, "permittivity_at_633_nm": {"ε1": -0.29, "ε2": 15}, "dip_in_reflectance": {"wavelength_nm": 480, "reflectance_percent": 27}, "interband_ε2": {"0.5 eV": 38, "0.75 eV": 49, "1 eV": 39, "1.25 eV": 27, "1.5 eV": 21, "2 eV": 15, "3 eV": 8.2, "5 eV": 16}, "plasmonic_quality_−ε1/ε2_at_633_nm": 0.02, "colour_CIELAB": {"L*": 72, "a*": 5, "b*": 16, "C*": 17}, "sunlight_absorbed_by_an_opaque_piece_percent": 49, "daylight_through_a_10_nm_film_percent": 39, "width_of_hyperbolic_range_eV": 0.0, "absorption_of_a_small_sphere_in_water_um2_per_um3": {"400 to 700 nm": 16, "700 to 1350 nm": 6.0}, "mean_interband_ε2_from_800_to_2500_nm": 35}, "ground_state": {"method": "r²SCAN", "program": "dft", "energy_above_hull_meV_per_atom": 162, "magnetic_order": "none"}, "notes_on_the_results": {"notes": ["The free electrons' plasma energy is 2.75 eV (2.8 across c and 2.7 along c). The mean ε₁ first rises through zero at 0.56 eV, but with an ε₂ of 41 that is too damped to count as a plasmon. The lowest zero that is sharp, or has little loss, is the plasmon at 19.99 eV.", "Up to 8 eV, the mean ε₂ of the transitions between bands has a local peak of 20 at 5.3 eV. It is already over 1 at 0.3 eV, the lowest energy that is looked at, so no onset is given. A clear window, in which it stays under 1 just above the plasmon, is looked for only where the plasmon lies under 5 eV.", "At 633 nm, by axis, ε is −0.85 + 15i across c and 0.82 + 16i along c.", "Between 0.5 and 5 eV, a small sphere of it in water absorbs with its most prominent peak at 2.39 eV, where its cross-section for each volume is 25 μm² per μm³ and ε is 0.59 + 6.3i for the polarisation that absorbs most. The sphere's plasmon needs ε₁ near −3.5 and a small ε₂.", "From 0.75 eV to 1.73 eV, ε₁ is negative for one polarisation and positive for another, and that is the widest of several such stretches. But to count as hyperbolic it has to be larger in size than ε₂ in both, and no such range is 0.05 eV wide. Within that stretch it comes nearest at 1.56 eV, where ε is −3.5 + 18i across c and 3.5 + 23i along c.", "The remaining notes are on the crystal's structure and ground state.", "Another structure of this formula, one from Alexandria in space group Cmcm, lies 109 meV per atom below the crystal."]}, "run_times": {"this_property": ["r²SCAN single point with independent-particle optics (9 atoms, 567 k-points, 57 empty bands): 12 min on 4 vCPUs (AMD EPYC)."]}}